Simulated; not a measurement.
{"formula": "Yb(NO3)3", "space_group": "P2_1/c", "property": "electric field gradients and quadrupole couplings", "method": {"name": "r²SCAN+rVV10", "program": "dft", "known_error": "In our tests on 74 crystals, none a known magnet or with a U, 83 quadrupole couplings lay typically 10% from the measured ones, but small ones can be far off, and in four salts with nearly degenerate d orbitals Fe's Mössbauer splittings were mostly 1.6 to 3 times too large."}, "notes": ["The gradients are for atoms at rest. Vzz is the tensor's principal value of largest size. A coupling is the size of eQVzz/h, for the isotope's tabulated quadrupole moment Q (Stone, IAEA, INDC(NDS)-0833, 2021). A site's number counts its element's sites in the structure's order.", "Spin–orbit coupling is left out, which can move the gradients at and beside Yb. In our tests it moved some heavy elements' by next to nothing, and Bi's in Bi₂Se₃ by over half.", "The gradients are those of the magnetic state, whose order, uneven filling of the orbitals or slight distortion can give a site a gradient or an asymmetry that the structure's symmetry forbids. Where it makes a site's atoms differ, the largest is given. An NQR line leaves out the hyperfine field of that order, which would split it.", "The remaining notes are on the crystal's structure and ground state.", "r²SCAN binds trivalent Yb too weakly, by about 0.6 eV for each Yb atom beyond its usual error, and divalent YbCl₂ by 0.4, in our tests against measurement. It also puts Yb's filled 4f levels too high, which narrows the gap of a compound of divalent Yb or closes it.", "Beside the open 4f shell of trivalent Ce, Eu or Yb, the gap in r²SCAN+rVV10 usually opens at the 4f levels, and was 4 to 8 times too narrow in our tests on five oxides.", "r²SCAN+rVV10 can choose the wrong magnetic order, or give one to a crystal that really has none."], "caution": "Some of these results are doubtful; see the notes after them.", "values": {"sites": {"Yb": {"Vzz_1e21_V_per_m2": null}, "N1": {"Vzz_1e21_V_per_m2": -0.63, "asymmetry": 0.75, "Vzz_axis": "at 86° to its shortest bond (to O)", "isotope": "14N", "quadrupole_coupling_size_MHz": 0.309, "highest_NQR_line_MHz": 0.29}, "N2": {"Vzz_1e21_V_per_m2": 0.76, "asymmetry": 0.87, "Vzz_axis": "at 13° to its shortest bond (to O)", "isotope": "14N", "quadrupole_coupling_size_MHz": 0.373, "highest_NQR_line_MHz": 0.361}, "N3": {"Vzz_1e21_V_per_m2": 0.92, "asymmetry": 0.48, "Vzz_axis": "towards a neighbouring O", "isotope": "14N", "quadrupole_coupling_size_MHz": 0.454, "highest_NQR_line_MHz": 0.395}, "O1": {"Vzz_1e21_V_per_m2": 20.7, "asymmetry": 0.62, "isotope": "17O", "quadrupole_coupling_size_MHz": 12.8, "highest_NQR_line_MHz": 3.62}, "O2": {"Vzz_1e21_V_per_m2": 21.0, "asymmetry": 0.57, "isotope": "17O", "quadrupole_coupling_size_MHz": 13.0, "highest_NQR_line_MHz": 3.68}, "O3": {"Vzz_1e21_V_per_m2": 20.8, "asymmetry": 0.79, "isotope": "17O", "quadrupole_coupling_size_MHz": 12.9, "highest_NQR_line_MHz": 3.53}, "O4": {"Vzz_1e21_V_per_m2": 21.0, "asymmetry": 0.71, "isotope": "17O", "quadrupole_coupling_size_MHz": 13.0, "highest_NQR_line_MHz": 3.6}, "O5": {"Vzz_1e21_V_per_m2": 21.3, "asymmetry": 0.26, "isotope": "17O", "quadrupole_coupling_size_MHz": 13.2, "highest_NQR_line_MHz": 3.9}, "O6": {"Vzz_1e21_V_per_m2": 21.8, "asymmetry": 0.79, "isotope": "17O", "quadrupole_coupling_size_MHz": 13.5, "highest_NQR_line_MHz": 3.71}, "O7": {"Vzz_1e21_V_per_m2": 20.7, "asymmetry": 0.74, "isotope": "17O", "quadrupole_coupling_size_MHz": 12.8, "highest_NQR_line_MHz": 3.53}, "O8": {"Vzz_1e21_V_per_m2": 20.3, "asymmetry": 0.74, "isotope": "17O", "quadrupole_coupling_size_MHz": 12.5, "highest_NQR_line_MHz": 3.46}, "O9": {"Vzz_1e21_V_per_m2": 19.4, "asymmetry": 0.89, "isotope": "17O", "quadrupole_coupling_size_MHz": 12.0, "highest_NQR_line_MHz": 3.23}}}, "structure": {"cell": {"a": 10.839, "b": 6.037, "c": 9.484, "beta": 93.08}, "sites": [["Yb", "4e", 0.2375, 0.1818, 0.211], ["N", "4e", 0.0089, 0.1137, 0.671], ["N", "4e", 0.2882, 0.731, 0.1955], ["N", "4e", 0.3826, 0.2143, 0.9692], ["O", "4e", 0.048, 0.2467, 0.5821], ["O", "4e", 0.0815, 0.0672, 0.7755], ["O", "4e", 0.0956, 0.5338, 0.8436], ["O", "4e", 0.2194, 0.6765, 0.6021], ["O", "4e", 0.2636, 0.2332, 0.9565], ["O", "4e", 0.3151, 0.5316, 0.187], ["O", "4e", 0.3311, 0.6543, 0.7962], ["O", "4e", 0.4269, 0.1526, 0.0857], ["O", "4e", 0.4419, 0.2408, 0.3669]], "relaxed_in": "r²SCAN+rVV10", "starting_structure": "a calculated one from the Materials Project"}, "ground_state": {"method": "r²SCAN+rVV10", "program": "dft", "energy_above_hull_meV_per_atom": 0, "magnetic_order": "antiferromagnetic", "kind_of_order_is_decided_in_this_method": false}, "notes_on_the_results": {"notes": ["In 10²¹ V/m², Vzz comes out as −12.9 (asymmetry 0.48) at Yb. That isn't given as a value, since the f shell may be partly filled, and this calculation can't be relied on for which of its orbitals are filled.", "By Löwdin's projections, N1's p orbital along the axis of Vzz holds 1.15 electrons, and the two across it 0.98 each on average; N2's p orbital along the axis of Vzz holds 0.99 electrons, and the two across it 1.06 each on average; N3's p orbital along the axis of Vzz holds 0.98 electrons, and the two across it 1.07 each on average. These counts move charge from anions to cations, so they compare only between sites with like neighbours, and to about 0.03 electron. In our tests an imbalance of under 0.2 electron followed the gradient poorly.", "Where the asymmetry is near 1, Vzz's sign and axis say little.", "The remaining notes are on the crystal's structure and ground state.", "The magnetic order is undecided, since the lowest states are too close to rank with confidence.", "The gap depends on the order: in r²SCAN+rVV10 and on the same k-points, another state, with a net moment of 0.5 μB per formula unit, has a gap that is 0.05 eV narrower."]}, "run_times": {"this_property": ["r²SCAN+rVV10 single point with electric field gradients (52 atoms, 72 k-points, spin-polarised): 4.8 min on 16 vCPUs (AMD EPYC).", "r²SCAN+rVV10 single point (52 atoms, 72 k-points, spin-polarised): 5.6 min on 16 vCPUs (AMD EPYC).", "Together these used 2.8 vCPU-hours."]}}